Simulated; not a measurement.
{"guest": "Mg", "face": "CoSi(100)", "about": "Mg in place of Si, from the face inwards. That bears on whether it gathers at the face of a growing film of CoSi, or is buried in it. The face was cut from the crystal with a = 4.42 Å, with Co and Si outermost. In r²SCAN+rVV10 a thinner clean slab has a lower magnetic state, which isn't used.", "method": "Plane-wave PAW DFT in VASP 6.6.1, with its usual datasets at 450 eV. rev-vdW-DF2 made the structures, from the proposals of the learned potential PET-MAD. RPBE, BEEF-vdW and r²SCAN+rVV10 are single points on those, with all lengths scaled to each one's own lattice. The face is an ideal one, in a small cell with no other defect, and energies are electronic unless they say otherwise. The slab is Co40Si40, 9.7 Å thick with its lowest 24 atoms held, in a cell of 0.78 nm² by 23.3 Å. Its k-mesh is 3×3 for structures and 4×4 shifted for energies, which are extrapolated from a Gaussian smearing of 0.2 eV, and have a dipole correction. The slab's runs have no spin, and each state was tested for a magnet from one start in rev-vdW-DF2. Against rev-vdW-DF2's, lengths are +0.9% in RPBE, +0.3% in BEEF-vdW, -0.9% in r²SCAN+rVV10. The guest is counted from solid Mg, and the atom that it replaces from solid Si, which needn't be in equilibrium with this compound.", "search": "One Si atom was replaced in each of 4 of its planes. At each site, PET-MAD relaxed 32 starts up to 1.5 Å off the site, and DFT the lowest one or two that stayed within 2.4 Å of it and left the other atoms on theirs. Any structure in which whole planes of the film had slid was set aside, even if lower, since these values are for the unfaulted film. The guest may be lower between the atoms, on top of the face, or where a neighbour has filled the site, none of which is sought here, and nor is any barrier.", "known_errors": ["Our check against measurements, mostly quoted ones, had only lone atoms in pure metals, with no halogen and only two on a lattice site. It added the interstitials' zero-point energies. For the deepest H's energy against the enthalpy of solution in the bulk, in 14 cases (H), rev-vdW-DF2 was off by a mean 0.11 eV (24% of their mean size), and by 21% in the changes between them, which met our mark. The first figure is 42% in RPBE, 52% in BEEF-vdW and 23% in r²SCAN+rVV10. For the face's state against the deepest, beside the enthalpy of segregation, in 15 cases (C, S, Si and H), rev-vdW-DF2 was off by a mean 0.29 eV (23% of their mean size), and by 56% in the changes between them, which missed our mark. The first figure is 25% in RPBE, 25% in BEEF-vdW and 30% in r²SCAN+rVV10. Those on a lattice site were off by 0.70 eV (50%) and 0.75 eV (79%), against measurements that we had marked beforehand as weak.", "In random samples, the differences between a case's states and tops moved by a mean 0.01 eV (1% of their mean size) and at most 0.10 eV, in 174 cases, with two more k-points each way in rev-vdW-DF2. Lone atoms' formation energies then moved by a mean 0.01 eV (1% of their mean size) and at most 0.14 eV, in 171 cases. The Bader charges' grid wasn't tested.", "Our DFT code, a second code with its own datasets, differed on the energies between states and tops by a mean 0.02 eV (1% of their mean size) and at most 0.14 eV, in 122 cases, and in r²SCAN+rVV10 by a mean 0.02 eV (1% of their mean size) and at most 0.15 eV, in 122 cases. It didn't repeat the formation energies.", "On lattice sites, a larger slab moved those differences in rev-vdW-DF2 by a mean 0.11 eV (13% of their mean size) and at most 0.53 eV, in 18 cases, and the formation energies by a mean 0.09 eV (5% of their mean size) and at most 0.59 eV, in 20 cases.", "Between the atoms, a larger slab moved those differences in rev-vdW-DF2 by a mean 0.08 eV (4% of their mean size) and at most 0.37 eV, in 9 cases, and the formation energies by a mean 0.05 eV (4% of their mean size) and at most 0.20 eV, in 9 cases.", "With three times the starts, on the same potential, 1 of 119 states and 1 of 15 tops were new or over 0.05 eV lower."], "sites": [{"site_under_the_outermost_atoms_Å": 0.0, "the_guest_lies": "in the site", "formation_energy_eV": {"rev-vdW-DF2": 0.71, "RPBE": 0.84, "BEEF-vdW": 0.76, "r²SCAN+rVV10": 0.9, "range": "0.19 eV, 24% of their mean size", "signs": "agree"}, "energy_over_that_at_4.4_Å_eV": {"rev-vdW-DF2": -0.62, "RPBE": -0.55, "BEEF-vdW": -0.62, "r²SCAN+rVV10": -0.6, "range": "0.07 eV, 12% of their mean size", "signs": "agree"}, "in_rev-vdW-DF2": {"move_off_the_site_Å": 0.49, "height_over_the_clean_face's_outermost_atoms_Å": 0.48, "nearest_neighbours_Å": {"Co": [2.56, 2.57, 2.61, 2.67, 2.8], "Si": [2.75, 2.84, 2.96]}, "bader_charge_e": 1.36, "largest_move_of_a_film_atom_Å": 0.16, "it_and_its_neighbours_Å": "Mg 0.00 0.00 0.48; Co -0.90 -2.33 -0.10; Co -0.90 2.34 -0.07; Co -2.24 -0.04 -0.86; Co 2.28 0.00 -0.90; Si 1.34 2.13 -0.62; Co 0.05 -0.96 -2.15; Si 1.34 -2.24 -0.64; Si -0.79 1.27 -2.07"}}, {"site_under_the_outermost_atoms_Å": 0.6, "the_guest_lies": "in the site", "formation_energy_eV": {"rev-vdW-DF2": 0.93, "RPBE": 1.0, "BEEF-vdW": 0.95, "r²SCAN+rVV10": 1.11, "range": "0.18 eV, 18% of their mean size", "signs": "agree"}, "energy_over_that_at_4.4_Å_eV": {"rev-vdW-DF2": -0.4, "RPBE": -0.39, "BEEF-vdW": -0.44, "r²SCAN+rVV10": -0.4, "range": "0.05 eV, 12% of their mean size", "signs": "agree"}, "in_rev-vdW-DF2": {"move_off_the_site_Å": 0.37, "height_over_the_clean_face's_outermost_atoms_Å": -0.29, "nearest_neighbours_Å": {"Co": [2.41, 2.42, 2.5, 2.53, 2.69, 2.94], "Si": [2.67, 2.72, 2.91]}, "bader_charge_e": 1.45, "largest_move_of_a_film_atom_Å": 0.28, "it_and_its_neighbours_Å": "Mg 0.00 0.00 -0.29; Co 2.39 0.04 0.05; Co -2.40 0.03 -0.02; Co 0.80 -2.30 -0.87; Co 0.79 2.33 -0.88; Si -1.50 -2.19 0.00; Co -1.40 1.33 -2.15; Si -1.50 2.25 -0.01; Si 2.11 -0.84 -2.10; Co -0.12 -0.93 -3.07"}}, {"site_under_the_outermost_atoms_Å": 3.0, "the_guest_lies": "in the site", "formation_energy_eV": {"rev-vdW-DF2": 1.34, "RPBE": 1.39, "BEEF-vdW": 1.39, "r²SCAN+rVV10": 1.51, "range": "0.17 eV, 12% of their mean size", "signs": "agree"}, "energy_over_that_at_4.4_Å_eV": {"rev-vdW-DF2": 0.01, "RPBE": 0.0, "BEEF-vdW": 0.0, "r²SCAN+rVV10": 0.0, "range": "0.01 eV, of values near zero", "signs": "too near zero to tell"}, "in_rev-vdW-DF2": {"move_off_the_site_Å": 0.05, "height_over_the_clean_face's_outermost_atoms_Å": -2.94, "nearest_neighbours_Å": {"Co": [2.43, 2.44, 2.45, 2.45, 2.5, 2.51, 2.54], "Si": [2.68, 2.7, 2.72, 2.73, 2.74, 2.76]}, "bader_charge_e": 1.5, "largest_move_of_a_film_atom_Å": 0.2, "it_and_its_neighbours_Å": "Mg 0.00 0.00 -2.94; Co -2.27 0.00 -2.08; Co 1.39 -1.39 -4.39; Co -0.05 0.96 -0.69; Co -0.94 2.27 -3.00; Co 2.36 -0.03 -2.12; Co -0.93 -2.33 -3.05; Co 0.06 0.90 -5.32; Si 1.37 -2.18 -2.19; Si 1.33 2.20 -2.14; Si -2.18 0.83 -4.34; Si 2.19 0.80 -4.37; Si -0.79 -1.38 -5.17; Si -0.87 -1.30 -0.66"}}, {"site_under_the_outermost_atoms_Å": 4.4, "the_guest_lies": "in the site", "formation_energy_eV": {"rev-vdW-DF2": 1.33, "RPBE": 1.39, "BEEF-vdW": 1.39, "r²SCAN+rVV10": 1.51, "range": "0.18 eV, 13% of their mean size", "signs": "agree"}, "in_rev-vdW-DF2": {"move_off_the_site_Å": 0.03, "height_over_the_clean_face's_outermost_atoms_Å": -4.37, "nearest_neighbours_Å": {"Co": [2.43, 2.44, 2.45, 2.45, 2.5, 2.51, 2.51], "Si": [2.7, 2.7, 2.71, 2.72, 2.72, 2.73]}, "bader_charge_e": 1.5, "largest_move_of_a_film_atom_Å": 0.15, "it_and_its_neighbours_Å": "Mg 0.00 0.00 -4.37; Co 1.39 1.40 -2.96; Co -2.26 0.04 -5.29; Co 0.05 -0.93 -6.63; Co -0.92 -2.27 -4.33; Co 0.09 -0.88 -2.03; Co -0.90 2.34 -4.31; Co 2.34 0.06 -5.27; Si 1.38 2.19 -5.16; Si 1.35 -2.19 -5.19; Si -2.18 -0.83 -2.99; Si -0.84 1.35 -6.58; Si -0.79 1.39 -2.16; Si 2.20 -0.80 -2.96"}}], "doubts": ["Some of these results are doubtful; see the notes after them."], "notes_on_the_results": {"doubts": ["The clean slab may be a magnet, as its test with spin gave no usable energy."]}, "run_times": ["rev-vdW-DF2 single points on a crystal at several volumes in VASP, 3 runs (2 to 8 atoms): 395 to 525 s each on 16 vCPUs (AMD EPYC).", "RPBE single points on a crystal at several volumes in VASP, 3 runs (2 to 8 atoms): 23 to 93 s each on 16 vCPUs (AMD EPYC).", "BEEF-vdW single points on a crystal at several volumes in VASP, 3 runs (2 to 8 atoms): 395 to 598 s each on 16 vCPUs (AMD EPYC).", "r²SCAN+rVV10 single points on a crystal at several volumes in VASP, 3 runs (2 to 8 atoms): 168 to 367 s each on 16 vCPUs (AMD EPYC).", "a search with the learned potential PET-MAD, 5 runs (80 atoms): 53 to 114 s each on 16 vCPUs (AMD EPYC).", "rev-vdW-DF2 relaxation of a slab in VASP, with the learned potential PET-MAD choosing the steps, 6 runs (80 atoms): 862 to 1,248 s each on 16 vCPUs (AMD EPYC, Intel Xeon).", "rev-vdW-DF2 single point on a slab in VASP, with Bader's charges by critic2, 5 runs (80 atoms): 567 to 793 s each on 16 vCPUs (AMD EPYC, Intel Xeon).", "RPBE, BEEF-vdW and r²SCAN+rVV10 single points on a slab in VASP, 5 runs (80 atoms): 2,099 to 4,448 s each on 16 vCPUs (AMD EPYC, Intel Xeon).", "rev-vdW-DF2 test for spin in VASP, 5 runs (80 atoms): 2,658 to 11,561 s each on 16 vCPUs (AMD EPYC, Intel Xeon)."]}